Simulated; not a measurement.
{"formula": "YNbFe4", "space_group": "F-43m", "property": "relaxed structure and formation energy", "method": {"name": "r²SCAN", "program": "dft", "known_error": "On magnetic metals in our tests, it missed measured formation enthalpies by 0.08 eV per atom and volumes by 2% on average. Its competing phases and elements may have used any of our builds. Put on one zero, their energies agreed within 0.13 meV per atom in nine of ten, but about one magnetic run in fifty ended in another state."}, "notes": ["A learned potential took the relaxation's first steps, and DFT finished it. No distortion of lower symmetry was looked for, except any that an order of spins or orbitals brings, so the crystal may be unstable against one.", "The hull is built from a list of measured and predicted phases of these elements, in the same method. Most of those were relaxed by a learned potential and then loosely by DFT, which in a few left the potential's cell as it was.", "In our tests the cohesive energies of 22 transition metals missed by 0.4 eV per atom on average, and a compound carries its elements' errors in proportion.", "The states at the Fermi level are averaged over about 0.1 eV.", "The formation energy is relative to hcp Y (ferromagnetic in r²SCAN, unlike the real metal; the moments lower that metal by about 40 meV per Y atom), bcc Nb and ferromagnetic bcc Fe.", "Our list of phases has no other structure of this formula, so none was compared.", "r²SCAN puts the magnetic metals Cr, Fe and Co too low in energy beside many of their compounds, so one that has been made can seem unstable, most of all where that element is among its competing phases. In our tests, the formation energies of CoSb, Co₂P, Zr₂Co, HfCo₂, FeGe, FeSi and Cr₃Si lay about 0.1 to 0.2 eV per atom above measured ones, but those of Pt's alloys with Cr or Fe (CrPt₃, FePt, FePt₃ and Fe₃Pt) lay about as far below.", "r²SCAN can give a metal moments that are too large, or that the real one lacks, and can choose the wrong order."], "values": {"formation_energy_eV_per_atom": 0.054, "energy_above_hull_meV_per_atom": 77, "cohesive_energy_eV_per_atom": 4.81, "band_gap_eV": 0.0, "states_at_fermi_level_per_eV_per_atom": 0.7, "unenhanced_sommerfeld_coefficient_mJ_per_K2_per_mol_of_atoms": 1.64, "density_g_per_cm3": 7.4, "volume_Å3_per_atom": 15.15, "magnetic_order": "ferrimagnetic", "kind_of_order_is_decided_in_this_method": true, "net_moment_μB_per_formula_unit": 7.17, "dimensions_of_bonding": 3, "is_polar": false, "nearest_neighbours_Å": {"Fe–Fe": 2.52, "Nb–Fe": 2.96, "Y–Fe": 2.96}, "neighbours": {"Y": "12 Fe at 2.96 Å and 4 Nb at 3.09 Å", "Nb": "12 Fe at 2.96 Å and 4 Y at 3.09 Å", "Fe": "6 Fe (3 at 2.52 and 3 at 2.53 Å), 3 Nb at 2.96 Å and 3 Y at 2.96 Å [icosahedron]"}, "lowest_mixture_of_other_formulas": [{"formula": "Y6Fe23", "space_group": "Fm-3m", "share_of_atoms": 0.595, "formation_energy_eV_per_atom": -0.017, "structure_is_from": "the Materials Project"}, {"formula": "Nb6Fe7", "space_group": "R-3m", "share_of_atoms": 0.361, "formation_energy_eV_per_atom": -0.033, "structure_is_from": "the Materials Project"}, {"formula": "Y", "share_of_atoms": 0.043}], "energy_above_that_mixture_meV_per_atom": 77}, "structure": {"cell": {"a": 7.137}, "sites": [["Y", "4a", 0, 0, 0], ["Nb", "4c", 0.25, 0.25, 0.25], ["Fe", "16e", 0.6248, 0.6248, 0.6248]], "relaxed_in": "r²SCAN", "before_relaxation": {"source": "a calculated one from the Alexandria database", "space_group": "F-43m", "cell": {"a": 7.067}, "sites": [["Y", "4a", 0, 0, 0], ["Nb", "4c", 0.25, 0.25, 0.25], ["Fe", "16e", 0.6243, 0.6243, 0.6243]]}}, "run_times": {"relaxation_and_ground_state": ["The learned potential PET-OMat, first guess at the structure, which DFT may not use (6 atoms): 6 s on 4 vCPUs (AMD EPYC).", "r²SCAN single point (6 atoms, 5×5×5 k-mesh, spin-polarised): 12 s on 4 vCPUs (AMD EPYC).", "r²SCAN relaxation (6 atoms, 432 k-points, spin-polarised, 6 steps): 17 s on 4 vCPUs (AMD EPYC).", "r²SCAN relaxation (6 atoms, 432 k-points, spin-polarised, 7 steps): 22 s on 16 vCPUs (AMD EPYC).", "r²SCAN single point, 16 runs: from 5 s (6 atoms, 7×7×7 k-mesh, light settings) to 34 s (6 atoms, 1,024 k-points, spin-polarised) on 4 vCPUs (AMD EPYC), summing to 4.0 min.", "r²SCAN single point (12 atoms, 216 k-points, spin-polarised, light settings): 19 s on 16 vCPUs (AMD EPYC).", "r²SCAN single point with band energies (6 atoms, 1,024 k-points, bands at 96 k-points, spin-polarised): 26 s on 4 vCPUs (AMD EPYC).", "Together these used 31 vCPU-minutes."]}}